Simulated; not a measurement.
{"formula": "YScAg2Ge2", "space_group": "P3m1", "property": "electric field gradients and quadrupole couplings", "method": {"name": "r²SCAN", "program": "dft", "known_error": "In our tests on 74 crystals, 83 quadrupole couplings of various elements lay typically 10% from the measured ones, and within 25% four times in five, though small ones can be far off."}, "notes": ["The gradients are for atoms at rest. Vzz is the tensor's principal value of largest size. A coupling is the size of eQVzz/h, for the isotope's tabulated quadrupole moment Q (Stone, IAEA, INDC(NDS)-0833, 2021). A site's number counts its element's sites in the structure's order."], "values": {"sites": {"Y": {"Vzz_1e21_V_per_m2": -1.09, "asymmetry": 0.0}, "Sc": {"Vzz_1e21_V_per_m2": -0.49, "asymmetry": 0.0, "Vzz_axis": "along c", "isotope": "45Sc", "quadrupole_coupling_size_MHz": 2.63, "highest_NQR_line_MHz": 0.564}, "Ag1": {"Vzz_1e21_V_per_m2": 1.87, "asymmetry": 0.0}, "Ag2": {"Vzz_1e21_V_per_m2": 7.57, "asymmetry": 0.0}, "Ge1": {"Vzz_1e21_V_per_m2": 3.19, "asymmetry": 0.0, "isotope": "73Ge", "quadrupole_coupling_size_MHz": 15.1, "highest_NQR_line_MHz": 2.52}, "Ge2": {"Vzz_1e21_V_per_m2": 4.9, "asymmetry": 0.0, "isotope": "73Ge", "quadrupole_coupling_size_MHz": 23.2, "highest_NQR_line_MHz": 3.87}}}, "structure": {"cell": {"a": 4.405, "c": 7.11}, "sites": [["Y", "1a", 0, 0, 0], ["Sc", "1a", 0, 0, 0.4994], ["Ag", "1b", "1/3", "2/3", 0.3055], ["Ag", "1c", "2/3", "1/3", 0.7718], ["Ge", "1b", "1/3", "2/3", 0.6935], ["Ge", "1c", "2/3", "1/3", 0.2104]], "relaxed_in": "r²SCAN", "starting_structure": "a calculated one from the Open Quantum Materials Database"}, "ground_state": {"method": "r²SCAN", "program": "dft", "energy_above_hull_meV_per_atom": 58, "magnetic_order": "none"}, "notes_on_the_results": {"notes": ["At Y, Ag1, Ag2, Ge1 and Ge2, a coarser mesh of k-points may change the gradient by up to a quarter, or by 0.04 × 10²¹ V/m² where it is small."]}, "run_times": {"this_property": ["r²SCAN single point with electric field gradients (6 atoms, 3,600 k-points): 20 s on 16 vCPUs (AMD EPYC).", "r²SCAN single point with electric field gradients (6 atoms, 1,944 k-points): 39 s on 4 vCPUs (AMD EPYC).", "Together these used 7.9 vCPU-minutes."]}}